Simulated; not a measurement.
{"formula": "CsRbPaO4", "space_group": "I4mm", "property": "Bader charges", "method": {"name": "r²SCAN, with Bader's analysis of the density", "program": "our DFT code", "known_error": "In our tests on over 100 crystals, our DFT code's and VASP's mean charges of an element differed by 0.01 e in the median, and by about 0.3 e at most, in perchlorates, where our DFT code's match a calculation with all the electrons."}, "notes": ["Sites are numbered by element in the order of the structure's list, and are given only where an element's atoms differ by 0.05 e or more.", "A Bader charge is not an oxidation state: in a salt it's usually smaller, and in an alloy it also counts how the atoms share the space.", "Our own script averages the atoms' charges, and gives any maximum of the density on a bond between two like atoms of a non-metal or metalloid to those atoms.", "Electrons between the atoms, as in an electride, count as an atom's unless the density has a maximum there.", "The values leave out spin–orbit coupling.", "The remaining notes are on the crystal's structure and ground state.", "Few compounds of Pa have been made, so a missing competing phase is likelier than usual.", "Without a U, r²SCAN can turn an insulating oxide or halide with moments into a metal.", "r²SCAN can give a metal moments that are too large, or that the real one lacks, and can choose the wrong order."], "caution": "The crystal's structure or ground state is in some doubt; see the notes after the results.", "structure": {"cell": {"a": 4.457, "c": 14.525}, "sites": [["Cs", "2a", 0, 0, 0], ["Rb", "2a", 0, 0, 0.3064], ["Pa", "2a", 0, 0, 0.6589], ["O", "2a", 0, 0, 0.5205], ["O", "2a", 0, 0, 0.797], ["O", "4b", 0, 0.5, 0.1607]], "relaxed_in": "r²SCAN", "starting_structure": "a calculated one from the Alexandria database"}, "values": {"mean_charges_e": {"Cs": 0.85, "Rb": 0.86, "Pa": 2.94, "O": -1.16}, "charges_of_unlike_sites_e": {"O1": -1.1, "O2": -1.1, "O3": -1.23}, "mean_basin_volumes_Å3": {"Cs": 34.4, "Rb": 26.9, "Pa": 15.3, "O": 16.6}}, "ground_state": {"method": "r²SCAN", "program": "our DFT code", "energy_above_hull_meV_per_atom": 68, "magnetic_order": "antiferromagnetic", "kind_of_order_is_decided_in_this_method": false}, "notes_on_the_results": {"notes": ["The remaining notes are on the crystal's structure and ground state.", "The magnetic order is undecided, since the lowest states are too close to rank with confidence.", "Spin–orbit coupling takes the ground state's density of states at the Fermi level from 0.23 to 0.52 per eV per atom. So large a change may come from a sharp peak, and is then unreliable.", "The moments vanish in a run with spin–orbit coupling, so the magnetic order that is given may exist only without it."]}, "run_times": {"this_property": ["Our DFT code, r²SCAN single point with Bader charges (14 atoms, 392 k-points, spin-polarised): 75 s on 16 vCPUs (Intel Xeon)."]}}